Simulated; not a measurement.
{"fragment": "Ir(CH2CHCH2)2", "formula": "IrC6H10", "face": "IrAl(110)", "about": "Part of a network of reactions for the thermal atomic layer deposition of IrAl on itself. The slab was cut from the crystal at rev-vdW-DF2's lattice (a = 3.006 Å), and is 6.5 Å thick, with its lowest 50% of atoms held and Al and Ir outermost. In rev-vdW-DF2 it had the lowest surface energy, by only 1 to 3%, of 8 endings of 5 low-index faces that aren't polar, each in its smallest cell, at chemical potentials midway between those of the film's equilibria with its two neighbouring solids. In rev-vdW-DF2's tests of this slab with Cl, CO and an adatom, a finer k-mesh than the energies' moved an energy of adsorption by up to 0.04 eV (2.2%), a wider cell (where the site was the same) by 0.02 eV (1.0%), and more held layers by 0.08 eV (4.1%), where the percentages are of those energies' mean size.", "method": "Plane-wave PAW DFT. rev-vdW-DF2 made the structures and vibrations, from starts that learned potentials proposed, and r²SCAN+rVV10, optB88-vdW and RPBE are single points on those structures. optB88-vdW is close kin to rev-vdW-DF2, so their agreement shows little, and RPBE has no dispersion, so it binds large fragments too weakly. A star marks what is adsorbed. Each fragment is alone in its cell on a clean face, where a film that grows is crowded and rough. Energies are electronic, with no zero-point energy unless they say so. The slab is Al32Ir32, with its lowest 32 atoms held, in a cell of 1.02 nm² by 25 Å, with a dipole correction. Its k-mesh is 2×2 shifted for structures and 3×3 for energies, which are extrapolated from a Gaussian smearing of 0.2 eV. Each energy had a search for lower electronic states. rev-vdW-DF2's also tested for a magnet, and the other methods have spin only where it found one. Free molecules and solids were relaxed in rev-vdW-DF2 too, in cells and meshes of their own, and each method has one cutoff for them and the slab. Atoms count as bonded within 1.22 times the sum of their covalent radii plus 0.1 Å, and hollows of different stacking aren't told apart. Wavenumbers are with the slab held still, so by the reduced mass the stretch of a bond to one of its atoms is too low, by up to about half where that atom is much the lighter.", "search": "The learned potential PET-MAD relaxed 112 starts, which were made by docking it at random sites. It then tried 96 changes to the lowest. Another learned potential relaxed 144 more starts. DFT relaxed 5 of the proposed structures.", "known_errors": ["Against 9 binding energies of H, O and small molecules on Ru, Rh and Ir, derived from measurements, the mean absolute error was 0.33 eV (29% of the mean size) in rev-vdW-DF2, 0.49 (43%) in r²SCAN+rVV10, 0.33 (29%) in optB88-vdW and 0.29 (25%) in RPBE. In rev-vdW-DF2, all of them were too strong. RPBE's error is mostly that of NH₃ and two alkanes, which it binds too weakly or not at all. In rev-vdW-DF2, 7 differences between them of over 0.2 eV (0.61 on average) were 25% off, and 100% had the right sign. So rev-vdW-DF2 missed our pass mark (0.2 eV and 25%, with differences under 50% off and 85% right in sign). Trends between faces are barely tested. No measured case had a halogen, a precursor or a large ligand, or was on Mo or a compound.", "In all 26 whole reactions that were checked against tabulated enthalpies (of metal halides, carbonyls and RuO₄), all four methods put the way from the gaseous precursor to the film too far uphill, by a mean 1.6 to 1.9 eV a molecule (47% to 57% of the mean size). Their spread doesn't show this error, and how it's shared among the steps is unknown.", "A random 75 early fragments were searched again, about three times as hard and from another seed. In rev-vdW-DF2 that found a state over 0.1 eV lower (3% of a mean formation energy) in 6 of them, by at most 0.8 eV. The larger ones among them had had about 50 to 65 starts on PET-MAD, where later ones have 112."], "first_starts_that_became_something_else_on_PET-MAD": {"IrH2(CH2CHCH2)* + CHCHCH*": 1, "IrH(CH2CHCH2)(CHCHCH)* + H*": 1, "Ir(CH2CHCH2)(CH2CHCH)* + H*": 1}, "formation_energy_eV": {"reaction": "Ir(solid) + 6 CH4(g) → Ir(CH2CHCH2)2* + 7 H2(g)", "rev-vdW-DF2": 5.33, "r²SCAN+rVV10": 5.66, "optB88-vdW": 5.36, "RPBE": 7.26, "range": "1.93 eV, 33% of their mean size (0.33 eV without RPBE)", "signs": "agree"}, "in_rev-vdW-DF2": {"bonded": "Ir to 2 Al and 2 Ir; C to 1 Ir (×3)", "bonds_to_the_slab_Å": {"Ir1–Al(s)": [2.4, 2.54], "Ir1–Ir(s)": [2.65, 2.93], "C2–Ir(s)": [2.2], "C5–Ir(s)": [2.27], "C7–Ir(s)": [2.17]}, "own_bonds_Å": {"C2–C5": 1.43, "C5–C7": 1.5, "Ir1–H8": 1.95, "C7–H8": 1.15, "Ir1–C10": 2.18, "Ir1–C13": 2.15, "C10–C13": 1.42, "Ir1–C15": 2.19, "C13–C15": 1.43}, "bader_charge_e": -0.94, "bader_charges_e": {"Ir1": -0.56, "C2": -0.13, "C5": -0.13, "C7": -0.16, "C10": -0.1, "C13": -0.07, "C15": -0.1}, "work_function_eV": {"clean": 5.22, "with_it": 4.14}, "d_band_centre_of_the_bonded_atoms_when_clean_eV": -1.69, "largest_move_of_a_slab_atom_Å": 0.22, "wavenumbers_cm-1": "57 68 88 113 124 130 137 183 190 348 361 374 390 430 438 524 563 698 761 771 800 880 889 901 908 923 944 966 988 1001 1102 1131 1163 1182 1200 1335 1368 1391 1437 1450 1457 2390 2977 2991 2993 3002 3008 3080 3084 3101 3108", "poses_and_their_eV_above_it_on_the_structures_mesh": [["Ir to 2 Al and 2 Ir; C to 1 Ir (×3)", 0.0], ["Ir to 2 Al and 2 Ir; C to 1 Ir (×3); H to 1 Ir", 0.1], ["Ir to 2 Al and 2 Ir; C to 1 Ir", 0.11], ["Ir to 2 Al and 2 Ir; C to 1 Ir (×2)", 0.16]], "structure_Å": "Ir1 0.00 0.00 1.71; C2 3.16 1.76 2.07; H3 2.13 2.03 2.35; H4 3.93 2.43 2.47; C5 3.47 0.37 1.96; H6 4.47 0.05 2.29; C7 2.41 -0.70 1.99; H8 1.60 -0.38 2.74; H9 2.78 -1.64 2.43; C10 -0.91 -0.78 3.54; H11 -0.15 -0.75 4.32; H12 -1.43 -1.73 3.43; C13 -1.55 0.43 3.14; H14 -2.57 0.43 2.74; C15 -0.71 1.57 3.05; H16 0.09 1.70 3.79; H17 -1.09 2.49 2.62; Al(s) 0.85 1.57 -0.10; Al(s) -1.01 -1.22 -0.10; Ir(s) -1.75 1.34 -0.22; Ir(s) 1.73 -0.97 -0.05; Ir(s) 3.50 1.37 -0.07"}, "doubts": ["Some of these results are doubtful; see the notes after them."], "notes_on_the_results": {"doubts": ["It is 0.10 eV higher in rev-vdW-DF2 in the lowest pose found with no bond past the usual limit.", "In DFT 1 of its 5 starts didn't stay whole, and the lowest of those became Ir(CH2CHCH2)(CH2CHCH)* + H*, so this minimum may be a high and short-lived one, whose energy is no guide to how strongly the face binds it."]}, "run_times": ["a search for a fragment's poses with the learned potential PET-MAD (81 atoms): 578 s on 16 vCPUs (AMD EPYC).", "relaxations with a learned potential, and not DFT (81 atoms): 24 s on one shared H100.", "rev-vdW-DF2 relaxation of a slab, 6 runs (64 to 81 atoms): 18 to 1,039 s each on 16 vCPUs (AMD EPYC, Intel Xeon).", "rev-vdW-DF2 single point on a slab, with a search for lower electronic states, 3 runs (64 to 81 atoms): 13 to 194 s each on 16 vCPUs (AMD EPYC).", "r²SCAN+rVV10 single point on a slab, with a search for lower electronic states, 2 runs (64 to 81 atoms): 79 to 94 s each on 16 vCPUs (AMD EPYC).", "optB88-vdW single point on a slab, with a search for lower electronic states, 2 runs (64 to 81 atoms): 30 to 49 s each on 16 vCPUs (AMD EPYC).", "RPBE single point on a slab, with a search for lower electronic states, 2 runs (64 to 81 atoms): 19 to 66 s each on 16 vCPUs (AMD EPYC, Intel Xeon).", "rev-vdW-DF2 force constants of an adsorbate by finite differences in the DFT code, 3 runs (81 atoms): 324 to 973 s each on 16 vCPUs (AMD EPYC, Intel Xeon)."]}